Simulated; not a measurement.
{"formula": "SnV4Se8", "space_group": "C2/m", "property": "Bader charges", "method": {"name": "r²SCAN, with Bader's analysis of the density", "program": "our DFT code", "known_error": "In our tests on over 100 crystals, our DFT code's and VASP's mean charges of an element differed by 0.01 e in the median, and by about 0.3 e at most, in perchlorates, where our DFT code's match a calculation with all the electrons."}, "notes": ["Sites are numbered by element in the order of the structure's list, and are given only where an element's atoms differ by 0.05 e or more.", "A Bader charge is not an oxidation state: in a salt it's usually smaller, and in an alloy it also counts how the atoms share the space.", "Our own script averages the atoms' charges, and gives any maximum of the density on a bond between two like atoms of a non-metal or metalloid to those atoms.", "Electrons between the atoms, as in an electride, count as an atom's unless the density has a maximum there.", "The values leave out spin–orbit coupling.", "The remaining notes are on the crystal's structure and ground state.", "Without a U, r²SCAN can turn an insulating sulfide or selenide with moments into a metal, as r²SCAN did GaV₄S₈ in our tests, though most such metals had no gap in HSE06 either.", "r²SCAN can give a metal moments that are too large, or that the real one lacks, and can choose the wrong order."], "values": {"mean_charges_e": {"Sn": 1.13, "V": 1.37, "Se": -0.83}, "charges_of_unlike_sites_e": {"Se1": -0.79, "Se2": -0.83, "Se3": -0.84}, "mean_basin_volumes_Å3": {"Sn": 21.7, "V": 10.3, "Se": 29.2}}, "structure": {"cell": {"a": 12.325, "b": 7.299, "c": 8.793, "beta": 131.34}, "sites": [["Sn", "2a", 0, 0, 0], ["V", "4h", 0, 0.2872, 0.5], ["V", "4i", 0.2869, 0, 0.5261], ["Se", "4i", 0.0085, 0, 0.3292], ["Se", "4i", 0.451, 0, 0.2399], ["Se", "8j", 0.2279, 0.2482, 0.2807]], "relaxed_in": "r²SCAN", "starting_structure": "a calculated one from the Alexandria database"}, "ground_state": {"method": "r²SCAN", "program": "our DFT code", "energy_above_hull_meV_per_atom": 26, "magnetic_order": "antiferromagnetic"}, "notes_on_the_results": {"notes": ["The remaining notes are on the crystal's structure and ground state.", "Another structure of this formula, one built by analogy with a form of GeV₄Se₈, in space group F-43m, lies 19 meV per atom below the crystal."]}, "run_times": {"this_property": ["Our DFT code, r²SCAN single point with Bader charges (26 atoms, 180 k-points, spin-polarised): 4.4 min on 16 vCPUs (Intel Xeon)."]}}